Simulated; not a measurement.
{"formula": "ReBrCl6", "space_group": "C2/c", "property": "Bader charges", "method": {"name": "r²SCAN+rVV10, with Bader's analysis of the density", "program": "our DFT code", "known_error": "In our tests on over 100 crystals, our DFT code's and VASP's mean charges of an element differed by 0.01 e in the median, and by about 0.3 e at most, in perchlorates, where our DFT code's match a calculation with all the electrons."}, "notes": ["Sites are numbered by element in the order of the structure's list, and are given only where an element's atoms differ by 0.05 e or more.", "A Bader charge is not an oxidation state: in a salt it's usually smaller, and in an alloy it also counts how the atoms share the space.", "Our own script averages the atoms' charges, and gives any maximum of the density on a bond between two like atoms of a non-metal or metalloid to those atoms.", "The values leave out spin–orbit coupling.", "The remaining notes are on the crystal's structure and ground state.", "Without a U, the gap in r²SCAN+rVV10 of a compound with moments on an open d shell can be several times too narrow.", "The magnetic orders were compared without spin–orbit coupling, which is strong on Re, and can change which is lowest.", "r²SCAN+rVV10 can choose the wrong magnetic order, or give one to a crystal that really has none."], "caution": "The crystal's structure or ground state is in some doubt; see the notes after the results.", "structure": {"cell": {"a": 12.561, "b": 6.776, "c": 10.534, "beta": 108.72}, "sites": [["Re", "4c", 0.25, 0.25, 0], ["Br", "4e", 0, 0.4627, 0.25], ["Cl", "8f", 0.0919, 0.063, 0.9155], ["Cl", "8f", 0.1386, 0.4575, 0.4698], ["Cl", "8f", 0.2382, 0.2163, 0.21]], "relaxed_in": "r²SCAN+rVV10", "starting_structure": "a calculated one from the Alexandria database"}, "values": {"mean_charges_e": {"Re": 1.98, "Br": 0.2, "Cl": -0.36}, "charges_of_unlike_sites_e": {"Cl1": -0.4, "Cl2": -0.3, "Cl3": -0.4}, "mean_basin_volumes_Å3": {"Re": 12.4, "Br": 30.2, "Cl": 28.2}}, "ground_state": {"method": "r²SCAN+rVV10", "program": "our DFT code", "energy_above_hull_meV_per_atom": 47, "magnetic_order": "antiferromagnetic"}, "notes_on_the_results": {"notes": ["The remaining notes are on the crystal's structure and ground state.", "In its magnetic order, a distortion shifts atoms by up to 0.01 Å, which is averaged out in the structure that is given."]}, "run_times": {"this_property": ["Our DFT code, r²SCAN+rVV10 single point with Bader charges (32 atoms, 54 k-points, spin-polarised): 2.1 min on 16 vCPUs (Intel Xeon)."]}}